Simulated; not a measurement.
{"step": "CH2OH* → HCHO* + H*", "face": "ZrSi₂(021)", "about": "Part of a network of reactions for the thermal atomic layer deposition of ZrSi2 on itself. The slab was cut from the crystal at rev-vdW-DF2's lattice (a = 3.698, b = 14.789, c = 3.674 Å), and is 8.9 Å thick, with its lowest 56% of atoms held and Si outermost. In rev-vdW-DF2 it had the lowest surface energy, by only 2.8%, of 36 endings of 9 low-index faces that aren't polar, each in its smallest cell, at chemical potentials midway between those of the film's equilibria with its two neighbouring solids. In rev-vdW-DF2's tests of this slab with Cl, CO and an adatom, a finer k-mesh than the energies' moved an energy of adsorption by up to 0.02 eV (1.3%), a wider cell (where the site was the same) by 0.03 eV (2.3%), and more held layers by 0.10 eV (7.1%), where the percentages are of those energies' mean size. By rev-vdW-DF2's static energies this ending would take up more Si even at the film's Si-poor limit, so a lone fragment here binds to a face that would probably be partly covered.", "method": "Plane-wave PAW DFT in our DFT code. rev-vdW-DF2 made the structures and vibrations, from starts that learned potentials proposed, and r²SCAN+rVV10, optB88-vdW and RPBE are single points on those structures. optB88-vdW is close kin to rev-vdW-DF2, so their agreement shows little, and RPBE has no dispersion, so it binds large fragments too weakly. A star marks what is adsorbed. Each fragment is alone in its cell on a clean face, where a film that grows is crowded and rough. Energies are electronic, with no zero-point energy unless they say so. The slab is Zr18Si36, with its lowest 30 atoms held, in a cell of 0.92 nm² by 25 Å, with a dipole correction. Its k-mesh is 2×2 shifted for structures and 3×3 for energies, which are extrapolated from a Gaussian smearing of 0.2 eV. Each energy had a search for lower electronic states. rev-vdW-DF2's also tested for a magnet, and the other methods have spin only where it found one. Wavenumbers are with the slab held still, so by the reduced mass the stretch of a bond to one of its atoms is too low, by up to about half where that atom is much the lighter. Reactants and products are each at their lowest found, and apart, from runs that aren't among those timed here. Atoms count as bonded within 1.22 times the sum of their covalent radii plus 0.1 Å, and hollows of different stacking aren't told apart.", "search": "The learned potential PET-MAD began 18 scans and 40 guesses with the bonds half made, and refined the lowest, which it also tried at 24 other places. Another learned potential climbed from 32 copies of the lowest tops. DFT tried 2 of the lowest paths, and a lower one may exist. Moves between sites and conformers are taken to be faster than the step. One calculator jumped between all these structures, which is the likely cause of any warning on its trajectory's energy.", "known_errors": ["Against 15 barriers of small molecules on Ru, Rh, Ir and NiAl, derived from measurements (three are those of functionals that match molecular beams, one of them RPBE), the mean absolute error was 0.41 eV (46% of the mean size) in rev-vdW-DF2, 0.50 (55%) in r²SCAN+rVV10, 0.35 (39%) in optB88-vdW and 0.16 (18%) in RPBE. On average rev-vdW-DF2 put the 7 from the gas 0.56 eV (77%) too low, the 5 splittings on the surface 0.29 eV (31%) too low and the 3 recombinations 0.28 eV (22%) too high. In rev-vdW-DF2, 29 differences between them of over 0.2 eV (0.87 on average) were 58% off, and 86% had the right sign. So rev-vdW-DF2 missed our pass mark (0.2 eV and 25%, with differences under 50% off and 85% right in sign). RPBE met it. Trends between faces are barely tested. No measured case had a halogen, a precursor or a large ligand, or was on Mo or a silicide.", "A random 162 steps were searched again on PET-MAD alone, about three times as hard and from another seed. In rev-vdW-DF2 its top was over 0.1 eV lower (about 14% of a typical barrier) in 24, and that much higher in 11. Only 10 of the lower ones were converged saddles that lead to the products, and those were at most 0.5 eV lower.", "As a test of the program alone, VASP made r²SCAN+rVV10 single points on the same structures for 1099 steps of smaller fragments without spin. Its barriers differed from our DFT code's by a mean 0.004 eV (0.6% of their mean size), and by at most 0.03."], "outcome": "The top is a saddle that was converged on DFT's forces, with a negative curvature along its mode. DFT relaxations from its two sides gave the structures before and after it. Those could stop at 0.05 eV/Å, so either may be a shelf and no true minimum.", "top_above_the_reactants_eV": {"rev-vdW-DF2": 0.74, "r²SCAN+rVV10": 0.84, "optB88-vdW": 0.75, "RPBE": 0.81, "range": "0.10 eV, 13% of their mean size (0.10 eV without RPBE)"}, "reaction_energy_eV": {"rev-vdW-DF2": -0.42, "r²SCAN+rVV10": -0.39, "optB88-vdW": -0.46, "RPBE": -0.38, "range": "0.08 eV, 19% of their mean size (0.07 eV without RPBE)", "signs": "agree"}, "rates": {"about": "By transition-state theory, at kT/h over the highest in free energy of the top and the two sides, with no tunnelling, diffusion or count of equivalent paths. Where two fragments meet, a constant is per site, and is to be multiplied by both coverages. The adsorbate's atoms vibrate harmonically on a rigid slab, with imaginary modes and those under 50 cm⁻¹ raised to that, which understates the entropy of what is loosely bound.", "°C": [200, 300, 400], "forward": {"rev-vdW-DF2_zero_point_change_to_the_top_eV": -0.2, "rev-vdW-DF2_prefactor_over_the_top_at_300_°C_per_s": "4.3e+12", "log10_rate_constant_per_s": {"rev-vdW-DF2": [6.9, 7.9, 8.7], "r²SCAN+rVV10": [5.8, 7.0, 7.9], "optB88-vdW": [6.7, 7.8, 8.6], "RPBE": [6.1, 7.3, 8.1], "range": [1.1, 0.9, 0.8], "range_without_RPBE": [1.1, 0.9, 0.8]}}, "backward": {"rev-vdW-DF2_zero_point_change_to_the_top_eV": -0.07, "rev-vdW-DF2_prefactor_over_the_top_at_300_°C_per_s": "7.1e+12", "log10_rate_constant_per_s": {"rev-vdW-DF2": [1.3, 3.4, 4.8], "r²SCAN+rVV10": [0.4, 2.7, 4.2], "optB88-vdW": [0.6, 2.8, 4.3], "RPBE": [1.0, 3.1, 4.6], "range": [0.9, 0.7, 0.6], "range_without_RPBE": [0.9, 0.7, 0.6]}}}, "in_rev-vdW-DF2": {"apart": {"CH2OH*": "C to 1 Si; O to 1 Zr", "HCHO*": "C to 1 Si; O to 1 Zr", "H*": "H to 1 Si and 1 Zr"}, "along_the_path": {"before": {"eV_against_the_top_on_the_structures_mesh": -0.71, "parting_O4–H5_Å": 0.98, "bonded": "C to 1 Si; O to 1 Zr"}, "top": {"eV_against_the_top_on_the_structures_mesh": 0.0, "parting_O4–H5_Å": 1.37, "bonded": "C to 1 Si; O to 1 Zr; H to 1 Si and 1 Zr"}, "after": {"eV_against_the_top_on_the_structures_mesh": -0.69, "parting_O4–H5_Å": 2.5, "bonded": "C to 1 Si; O to 1 Zr; H to 1 Si and 1 Zr"}}, "at_the_top": {"bonds_to_the_slab_Å": {"C1–Si(s)": [1.95], "O4–Zr(s)": [2.14], "H5–Si(s)": [1.83], "H5–Zr(s)": [2.3]}, "own_bonds_Å": {"C1–H2": 1.1, "C1–H3": 1.1, "C1–O4": 1.43}, "bader_charge_e": -1.08, "bader_charges_e": {"C1": -0.14, "H2": 0.04, "H3": 0.03, "O4": -1.06, "H5": 0.06}, "work_function_eV": {"clean": 4.95, "with_it": 4.75}, "d_band_centre_of_the_bonded_atoms_when_clean_eV": 1.31, "largest_move_of_a_slab_atom_Å": 0.2, "wavenumbers_cm-1": "1294i 129 170 239 403 510 676 688 938 1025 1176 1193 1381 2892 2951", "structure_Å": "C1 0.00 0.00 1.19; H2 -0.26 -0.79 1.91; H3 0.85 0.58 1.60; O4 -1.14 0.84 1.00; H5 -1.15 2.17 0.67; Si(s) 0.55 -0.76 -0.53; Zr(s) -1.82 0.77 -1.02; Si(s) -2.31 3.42 0.02"}}, "run_times": ["a search for a fragment's poses with the learned potential PET-MAD (59 atoms): 109 s on 16 vCPUs (AMD EPYC).", "a search for a step's saddles with the learned potential PET-MAD (59 atoms): 545 s on 16 vCPUs (AMD EPYC).", "rev-vdW-DF2 search for a saddle and its ends in our DFT code, with the learned potential PET-MAD choosing the steps (59 atoms): 345 s on 16 vCPUs (Intel Xeon).", "rev-vdW-DF2 relaxation of a slab in our DFT code (54 atoms): 18 s on 16 vCPUs (AMD EPYC).", "rev-vdW-DF2 single point on a slab in our DFT code, with a search for lower electronic states, 3 runs (54 to 59 atoms): 11 to 124 s each on 16 vCPUs (AMD EPYC).", "r²SCAN+rVV10 single point on a slab in our DFT code, with a search for lower electronic states, 2 runs (54 to 59 atoms): 84 to 105 s each on 16 vCPUs (Intel Xeon).", "optB88-vdW single point on a slab in our DFT code, with a search for lower electronic states, 2 runs (54 to 59 atoms): 34 to 50 s each on 16 vCPUs (AMD EPYC, Intel Xeon).", "RPBE single point on a slab in our DFT code, with a search for lower electronic states, 2 runs (54 to 59 atoms): 16 to 57 s each on 16 vCPUs (AMD EPYC, Intel Xeon).", "searches for saddles and their ends with a learned potential, and not DFT (59 atoms): 19 s on one shared H100.", "rev-vdW-DF2 force constants of an adsorbate by finite differences in our DFT code (59 atoms): 452 s on 16 vCPUs (Intel Xeon)."]}